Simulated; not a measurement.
{"formula": "Na2MnPa2Se6", "space_group": "C2/m", "property": "band gap", "method": {"name": "HSE06, without phonons or spin–orbit coupling", "program": "dft", "known_error": "We have no test on such magnets, and in our tests on four magnetic dioxides of actinides HSE06 missed the measured gap by 0.3 eV on average."}, "notes": ["Whether the gap is direct is judged in the zone of the magnetic cell, which is twice as large as the crystal's primitive cell and folds its bands.", "HSE06 can hold up moments and open a false gap in a compound that is really a metal, as many with one d electron or a mixed valence are.", "Spin–orbit coupling, which is left out, splits a partly filled f shell, and may change this gap markedly.", "The remaining notes are on the crystal's structure and ground state.", "Few compounds of Pa have been made, so a missing competing phase is likelier than usual.", "A partly filled 5f shell has several states in r²SCAN, and a calculation can end in one that is up to 0.1 eV per atom above the lowest, with another gap and another ranking of the magnetic orders.", "r²SCAN puts the filled 5f levels of protactinium too high and the empty ones too low, so the real gap may be much wider than r²SCAN's.", "r²SCAN+rVV10 can choose the wrong magnetic order, or give one to a crystal that really has none."], "caution": "The crystal's structure or ground state is in some doubt; see the notes after the results.", "structure": {"cell": {"a": 7.072, "b": 12.284, "c": 7.259, "beta": 108.75}, "sites": [["Na", "4g", 0, 0.1676, 0], ["Mn", "2c", 0, 0, 0.5], ["Pa", "4h", 0, 0.3343, 0.5], ["Se", "4i", 0.2432, 0, 0.2735], ["Se", "8j", 0.24, 0.1645, 0.7302]], "relaxed_in": "r²SCAN+rVV10", "starting_structure": "a calculated one from the Alexandria database"}, "values": {"band_gap_eV": 2.03, "gap_type": "indirect, but nearly direct", "least_direct_gap_eV": 2.04, "band_gap_with_spin_orbit_eV": null}, "ground_state": {"method": "r²SCAN+rVV10", "program": "dft", "energy_above_hull_meV_per_atom": 54, "band_gap_eV": 0.6, "band_gap_with_spin_orbit_eV": 0.45, "magnetic_order": "antiferromagnetic", "kind_of_order_is_decided_in_this_method": false}, "notes_on_the_results": {"notes": ["HSE06 was started in more than one way, since it can stay in whichever state of an open shell it begins with.", "The run that is given began from a filling of the orbitals that a search in PBEsol+U had found, with a U on the d or f orbitals in its semilocal first stage alone.", "It ends 0.2 meV per atom below the state that HSE06 reaches from r²SCAN+rVV10's moments alone, on the same structure.", "Another state of the electrons lies only 0.2 meV per atom above this one in HSE06, and has other magnetic moments and a gap of about 1.8 eV, so the result hangs on a very small difference in energy.", "HSE06 with spin–orbit coupling isn't set up here for magnets. The change that the coupling makes in r²SCAN+rVV10 would leave a gap of 1.89 eV, but what it does to this partly filled shell there needn't hold in HSE06.", "The remaining notes are on the crystal's structure and ground state.", "The ground state's moments on protactinium are the spins alone, without the orbital moments that spin–orbit coupling brings. The real moments on protactinium, and their order, may be quite different, or they may vanish.", "The ground state's band edges weren't searched for again with spin–orbit coupling, so its gap with that may be too wide.", "The magnetic order is undecided, since the states that were compared may fill their orbitals differently."]}, "run_times": {"this_property": ["HSE06 single point with band energies, 2 runs (22 atoms, 18 k-points, bands at 8 k-points, spin-polarised): 22 to 36 min each on 32 vCPUs (Intel Xeon).", "PBEsol+U single point, 2 runs (22 atoms, 4 k-points, spin-polarised): 33 s to 5.8 min each on 4 vCPUs (Intel Xeon).", "PBEsol+U search for the lowest filling of the orbitals (22 atoms, 4 k-points, spin-polarised, light settings): 5.1 min on 4 vCPUs (Intel Xeon).", "Together these used 32 vCPU-hours."]}}